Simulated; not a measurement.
{"formula": "CoO2", "space_group": "Pnma", "property": "magnetic ground state among collinear orders", "method": {"name": "r²SCAN+U (U = 2.3 eV on Co)", "program": "dft", "known_error": "On oxides and halides with a U in our tests, it told rightly whether a magnet has a net moment or is an antiferromagnet in 158 of 184, missed measured ordered moments by 0.3 μB on average, and gave an order to 10 of 11 that really have none. Its competing phases and elements may have used any of our builds. Put on one zero, their energies agreed within 0.13 meV per atom in nine of ten, but about one magnetic run in fifty ended in another state."}, "notes": ["The moments are spins alone, and a site's is that within a sphere whose radius is about 0.4 of its atom's shortest bond.", "A label such as Co1 counts that element's sites, in the structure's order.", "In our tests on oxides, the gap in r²SCAN with a U missed measured ones by 0.5 eV on average, and was about as often too wide as too narrow."], "caution": "Some of these results are doubtful; see the notes after them.", "structure": {"cell": {"a": 8.225, "b": 2.835, "c": 9.845}, "sites": [["Co", "4c", 0.0567, 0.25, 0.1149], ["Co", "4c", 0.0836, 0.25, 0.6027], ["O", "4c", 0.0829, 0.25, 0.9297], ["O", "4c", 0.3014, 0.25, 0.6474], ["O", "4c", 0.3843, 0.25, 0.9809], ["O", "4c", 0.4715, 0.25, 0.2142]], "relaxed_in": "r²SCAN+U (U = 2.3 eV on Co)", "starting_structure": "a calculated one from the Materials Project"}, "values": {"magnetic_order": "antiferromagnetic", "kind_of_order_is_decided_in_this_method": true, "net_moment_μB_per_formula_unit": 0.0, "site_moments_μB": {"Co1": [0.79, -0.79], "Co2": [0.8, -0.8], "O1": [0.1, -0.1], "O2": [0.15, -0.15], "O3": [0.08, -0.08], "O4": [0.16, -0.16]}, "list_of_orders": [{"order": "the ground state's order (spins opposed in half of the Co2–Co2 pairs at 2.83 Å, half of the Co1–Co1 pairs at 2.83 Å, none of the Co1–Co2 pairs at 3.28 Å and half of the Co1–Co1 pairs at 4.90 Å)", "energy_meV_per_magnetic_atom": -14.1}, {"order": "spins opposed in half of the Co2–Co2 pairs at 2.83 Å, half of the Co1–Co1 pairs at 2.83 Å, all of the Co1–Co2 pairs at 3.28 Å and all of the Co1–Co1 pairs at 4.90 Å", "energy_meV_per_magnetic_atom": -11.3}, {"order": "spins opposed in half of the Co2–Co2 pairs at 2.83 Å, half of the Co1–Co1 pairs at 2.83 Å, half of the Co1–Co2 pairs at 3.28 Å and all of the Co1–Co1 pairs at 4.90 Å", "energy_meV_per_magnetic_atom": -10.5}, {"order": "parallel spins", "energy_meV_per_magnetic_atom": 0}]}, "ground_state": {"method": "r²SCAN+U", "program": "dft", "energy_above_hull_meV_per_atom": 180}, "notes_on_the_results": {"notes": ["By their coarse meshes of k-points, the list's energies can be several meV off.", "Another structure of this formula, one from our own calculations in space group Pnnm, lies 52 meV per atom below the crystal.", "Another structure of this formula, in space group C2/m, lies 29 meV per atom below the crystal.", "Spins are opposed in half of the Co2–Co2 pairs at 2.83 Å and in half of the Co1–Co1 pairs at 2.83 Å. The spins form (001) layers 2.1 to 2.8 Å apart, two up and two down.", "This is the lowest state found from 60 collinear starts. The list's distances and energies, per Co, are from rougher runs with fewer k-points, on the structure relaxed from parallel spins. With the two compared states relaxed and with the full k-points, this state lies 14.3 meV per Co below parallel spins. The list leaves out further states, from −10.2 up.", "The electrons with a U may settle in several states, and this is the lowest that a search found in this cell."]}}